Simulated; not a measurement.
{"formula": "Mg2FeIrGe2", "space_group": "Ibam", "property": "relaxed structure and formation energy", "method": {"name": "r²SCAN", "program": "dft", "known_error": "On magnetic metals in our tests, it missed measured formation enthalpies by 0.08 eV per atom and volumes by 2% on average. Its competing phases and elements may have used any of our builds. Put on one zero, their energies agreed within 0.13 meV per atom in nine of ten, but about one magnetic run in fifty ended in another state."}, "notes": ["A learned potential took the relaxation's first steps, and DFT finished it. No distortion of lower symmetry was looked for, except any that an order of spins or orbitals brings, so the crystal may be unstable against one.", "The values with spin–orbit coupling rest on a further run, with no atom moved and the spins started along c. All the others leave it out.", "The hull is built from a list of measured and predicted phases of these elements, in the same method. Most of those were relaxed by a learned potential and then loosely by DFT, which in a few left the potential's cell as it was.", "In our tests the cohesive energies of 22 transition metals missed by 0.4 eV per atom on average, and a compound carries its elements' errors in proportion.", "The states at the Fermi level are averaged over about 0.1 eV.", "Our list of phases has no other structure of this formula, so none was compared.", "r²SCAN puts the magnetic metals Cr, Fe and Co too low in energy beside many of their compounds, so one that has been made can seem unstable, most of all where that element is among its competing phases. In our tests, the formation energies of CoSb, Co₂P, Zr₂Co, HfCo₂, FeGe, FeSi and Cr₃Si lay about 0.1 to 0.2 eV per atom above measured ones, but those of Pt's alloys with Cr or Fe (CrPt₃, FePt, FePt₃ and Fe₃Pt) lay about as far below.", "r²SCAN can give a metal moments that are too large, or that the real one lacks, and can choose the wrong order."], "structure": {"cell": {"a": 5.532, "b": 12.602, "c": 5.73}, "sites": [["Mg", "8j", 0.2382, 0.3383, 0], ["Fe", "4a", 0, 0, 0.25], ["Ir", "4b", 0.5, 0, 0.25], ["Ge", "8j", 0.2371, 0.1212, 0]], "relaxed_in": "r²SCAN", "before_relaxation": {"source": "a calculated one from the Alexandria database", "space_group": "Ibam", "cell": {"a": 5.766, "b": 12.085, "c": 5.766}, "sites": [["Mg", "8j", 0.2459, 0.3423, 0], ["Fe", "4a", 0, 0, 0.25], ["Ir", "4b", 0.5, 0, 0.25], ["Ge", "8j", 0.228, 0.1142, 0]]}}, "values": {"formation_energy_eV_per_atom": -0.294, "energy_above_hull_meV_per_atom": 76, "cohesive_energy_eV_per_atom": 4.12, "band_gap_eV": 0.0, "states_at_fermi_level_per_eV_per_atom": 0.2, "unenhanced_sommerfeld_coefficient_mJ_per_K2_per_mol_of_atoms": 0.48, "density_g_per_cm3": 7.35, "volume_Å3_per_atom": 16.65, "magnetic_order": "antiferromagnetic", "kind_of_order_is_decided_in_this_method": true, "net_moment_μB_per_formula_unit": 0.0, "formation_energy_with_spin_orbit_eV_per_atom": -0.287, "band_gap_with_spin_orbit_eV": 0.0, "states_at_fermi_level_with_spin_orbit_per_eV_per_atom": 0.22, "dimensions_of_bonding": 3, "is_polar": false, "nearest_neighbours_Å": {"Fe–Ge": 2.47, "Ir–Ge": 2.55, "Mg–Ge": 2.74}, "neighbours": {"Mg": "5 Ge at 2.74 to 2.91 Å, 2 Ir at 2.82 Å and 2 Fe at 2.88 Å", "Fe": "4 Ge at 2.47 Å, 2 Ir at 2.77 Å, 2 Fe at 2.87 Å and 4 Mg at 2.88 Å", "Ir": "4 Ge at 2.55 Å, 2 Fe at 2.77 Å, 4 Mg at 2.82 Å and 2 Ir at 2.87 Å", "Ge": "2 Fe at 2.47 Å, 2 Ir at 2.55 Å and 5 Mg at 2.74 to 2.91 Å"}, "shortest_distances_of_other_pairs_Å": {"Mg–Mg": 3.55, "Ge–Ge": 3.88}, "lowest_mixture_of_other_formulas": [{"formula": "MgIrGe", "space_group": "Pnma", "share_of_atoms": 0.5, "formation_energy_eV_per_atom": -0.531, "structure_is_from": "OQMD"}, {"formula": "Mg2Ge", "space_group": "Fm-3m", "share_of_atoms": 0.25, "formation_energy_eV_per_atom": -0.351, "structure_is_from": "the Materials Project"}, {"formula": "Fe3Ge", "space_group": "Pm-3m", "share_of_atoms": 0.222, "formation_energy_eV_per_atom": -0.075, "structure_is_from": "the Materials Project"}, {"formula": "Ge", "share_of_atoms": 0.028}], "energy_above_that_mixture_meV_per_atom": 76}, "notes_on_the_results": {"notes": ["The formation energy is relative to hcp Mg, ferromagnetic bcc Fe, fcc Ir and diamond Ge.", "It has no gap, as the valence and conduction bands overlap, by at least 0.52 eV.", "With spin–orbit coupling it has no gap, as the valence and conduction bands overlap by at least 0.45 eV. Without it there is none, as they overlap by at least 0.52 eV. The two overlaps come from different k-points, so a change in them needn't all be the coupling's."]}, "run_times": {"relaxation_and_ground_state": ["The learned potential PET-OMat, first guess at the structure, which DFT may not use (12 atoms): 8 s on 4 vCPUs (AMD EPYC).", "r²SCAN single point, 5 runs (12 atoms): from 9 s (160 k-points, light settings) to 22 s (160 k-points, spin-polarised, light settings) on 4 vCPUs (AMD EPYC), summing to 88 s.", "r²SCAN single point, 12 runs (spin-polarised): from 8 s (12 atoms, 240 k-points, light settings) to 94 s (24 atoms, 280 k-points) on 16 vCPUs, summing to 6.2 min.", "r²SCAN relaxation, 7 runs: from 8 s (12 atoms, 200 k-points, 2 steps) to 75 s (24 atoms, 5×5×5 k-mesh, spin-polarised, 6 steps) on 16 vCPUs (AMD EPYC), summing to 4.3 min.", "r²SCAN single point with band energies, 3 runs (24 atoms, 240 k-points, spin-polarised): from 50 s (bands at 13 k-points) to 2.1 min (bands at 164 k-points) on 16 vCPUs (AMD EPYC), summing to 3.8 min.", "r²SCAN single point with density of states (24 atoms, 60 k-points, 480-point k-mesh for the density of states, spin-polarised): 64 s on 16 vCPUs (AMD EPYC).", "r²SCAN+SOC single point with density of states (24 atoms, 60 k-points, 480-point k-mesh for the density of states): 2.0 min on 16 vCPUs (AMD EPYC).", "r²SCAN+SOC single point with band energies (24 atoms, 60 k-points, bands at 12 k-points): 78 s on 16 vCPUs (AMD EPYC).", "Together these used 5.1 vCPU-hours."]}}